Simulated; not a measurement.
{"formula": "Hf3Co4Ge2Si2", "space_group": "Immm", "property": "Bader charges", "method": {"name": "r²SCAN, with Bader's analysis of the density", "program": "our DFT code", "known_error": "In our tests on over 100 crystals, our DFT code's and VASP's mean charges of an element differed by 0.01 e in the median, and by about 0.3 e at most, in perchlorates, where our DFT code's match a calculation with all the electrons."}, "notes": ["Sites are numbered by element in the order of the structure's list, and are given only where an element's atoms differ by 0.05 e or more.", "A Bader charge is not an oxidation state: in a salt it's usually smaller, and in an alloy it also counts how the atoms share the space.", "Our own script averages the atoms' charges, and gives any maximum of the density on a bond between two like atoms of a non-metal or metalloid to those atoms.", "Electrons between the atoms, as in an electride, count as an atom's unless the density has a maximum there.", "The values leave out spin–orbit coupling.", "The remaining notes are on the crystal's structure and ground state.", "r²SCAN can give a metal moments that are too large, or that the real one lacks, and can choose the wrong order."], "structure": {"cell": {"a": 3.785, "b": 6.444, "c": 12.72}, "sites": [["Hf", "2a", 0, 0, 0], ["Hf", "4j", 0.5, 0, 0.3695], ["Co", "8l", 0, 0.3025, 0.3206], ["Ge", "4h", 0, 0.2014, 0.5], ["Si", "4i", 0, 0, 0.2164]], "relaxed_in": "r²SCAN", "starting_structure": "a calculated one from the Open Quantum Materials Database"}, "values": {"mean_charges_e": {"Hf": 1.64, "Co": -0.53, "Ge": -1.12, "Si": -0.27}, "charges_of_unlike_sites_e": {"Hf1": 1.59, "Hf2": 1.66}, "mean_basin_volumes_Å3": {"Hf": 13.2, "Co": 12.8, "Ge": 18.8, "Si": 13.5}}, "ground_state": {"method": "r²SCAN", "program": "our DFT code", "energy_above_hull_meV_per_atom": 0, "magnetic_order": "ferromagnetic"}, "run_times": {"this_property": ["Our DFT code, r²SCAN single point with Bader charges (11 atoms, 768 k-points, spin-polarised): 74 s on 16 vCPUs (AMD EPYC)."]}}